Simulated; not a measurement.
{"formula": "In", "space_group": "P4_132", "property": "orbital make-up of the electronic states", "method": {"name": "r²SCAN, with Löwdin's projections of the states", "program": "our DFT code", "known_error": "In our tests on 61 crystals, our DFT code and VASP agreed within 0.05 eV on a centre and 1 point on a share nine times in ten, but another choice of orbitals often changes a share by 10 to 60% of itself, and typically moves a centre by 0.1 eV, or by 0.3 for an early metal's d and 0.7 for a metal's p."}, "notes": ["Our DFT code projects the states on free atoms' orbitals, made orthogonal by Löwdin's method, and our own script averages over energy, so counts and shares are approximate.", "A shell's centre is the mean energy of the middle 80% of its filled states, over all its element's atoms, and its marks are the means around their 10% and 90% points. Its count includes its share of the bonds, so a formally empty shell has one too.", "Energies are from the Fermi level, and states are counted down to −17 eV. A shell may have gaps between its marks, so its centre is a mean and needn't be a level. Weight in a distant band can pull a mark far out, and the centre too.", "Densities of states are of both spins, and are converged to about 5%, except beside narrow peaks and in dips. Those at the Fermi level are averaged over about 0.1 eV, so beside a steep edge they take in its tail.", "The rest of the states lies in shells that aren't named, such as most elements' outer s, or in no orbital, as between the atoms.", "These states are calculated without spin–orbit coupling, which would split In 5p."], "caution": "The crystal's structure or ground state is in some doubt; see the notes after the results.", "structure": {"cell": {"a": 8.15}, "sites": [["In", "8c", 0.0378, 0.0378, 0.0378], ["In", "12d", 0.125, 0.1811, 0.4311]], "relaxed_in": "r²SCAN", "starting_structure": "a calculated one from the Open Quantum Materials Database"}, "values": {"filled_shells": {"In 5s": {"electrons_per_atom": 1.3, "centre_eV": -4.53, "lower_mark_eV": -8.4, "upper_mark_eV": -1.1}, "In 5p": {"electrons_per_atom": 1.7, "centre_eV": -3.58, "lower_mark_eV": -7.8, "upper_mark_eV": -0.6}}, "states_at_the_fermi_level_per_eV_per_atom": 0.4, "mean_states_per_eV_per_atom_in_ranges_from_the_fermi_level": {"−1.5 to 0 eV": 0.43, "−0.3 to 0 eV": 0.43, "0 to 0.3 eV": 0.41, "0 to 1.5 eV": 0.48}, "shares_at_the_fermi_level_percent": {"In 5p": 68, "In 5s": 30, "the rest": 3}, "states_at_the_fermi_level_per_eV_per_atom_of_its_element": {"In 5s": 0.12, "In 5p": 0.27}}, "ground_state": {"method": "r²SCAN", "program": "our DFT code", "energy_above_hull_meV_per_atom": 23, "magnetic_order": "none"}, "notes_on_the_results": {"notes": ["Within 1.5 eV of the Fermi level the density of states, per eV and atom and averaged over about 0.1 eV, is highest (0.55) at +1.25 eV. Within 1.5 eV of the Fermi level it is lowest (0.32) at −1.35 eV.", "The remaining notes are on the crystal's structure and ground state.", "Another structure of this formula, a measured one (COD 2100456) in space group I4/mmm, lies 23 meV per atom below the crystal."]}, "run_times": {"this_property": ["Our DFT code, r²SCAN single point with density of states (20 atoms, 5×5×5 k-mesh, 8×8×8 k-mesh for the density of states): 91 s on 16 vCPUs (Intel Xeon)."]}}